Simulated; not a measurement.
{"formula": "ScMgPd4Ga2", "space_group": "R-3m", "property": "relaxed structure and formation energy", "method": {"name": "r²SCAN", "program": "dft", "known_error": "On alloys and other crystals with few anions or none in our tests, it missed measured formation enthalpies by 0.05 eV per atom and volumes by 1.5% on average. Its competing phases and elements may have used any of our builds. Put on one zero, their energies agreed within 0.13 meV per atom in nine of ten, but about one magnetic run in fifty ended in another state."}, "notes": ["A learned potential took the relaxation's first steps, and DFT finished it. No distortion of lower symmetry was looked for, except any that an order of spins or orbitals brings, so the crystal may be unstable against one.", "The hull is built from a list of measured and predicted phases of these elements, in the same method. Most of those were relaxed by a learned potential and then loosely by DFT, which in a few left the potential's cell as it was.", "In our tests the cohesive energies of 22 transition metals missed by 0.4 eV per atom on average, and a compound carries its elements' errors in proportion.", "The states at the Fermi level are averaged over about 0.1 eV.", "A label such as Pd1 counts that element's sites, in the structure's order.", "The formation energy is relative to hcp Sc (ferromagnetic in r²SCAN, unlike the real metal; the moments lower that metal by about 40 meV per Sc atom), hcp Mg, fcc Pd (ferromagnetic in r²SCAN, unlike the real metal; the moments lower that metal by about 10 meV per Pd atom) and α-Ga.", "Our list of phases has no other structure of this formula, so none was compared."], "values": {"formation_energy_eV_per_atom": -0.791, "energy_above_hull_meV_per_atom": 7, "cohesive_energy_eV_per_atom": 4.27, "band_gap_eV": 0.0, "states_at_fermi_level_per_eV_per_atom": 0.34, "unenhanced_sommerfeld_coefficient_mJ_per_K2_per_mol_of_atoms": 0.79, "density_g_per_cm3": 8.54, "volume_Å3_per_atom": 15.42, "magnetic_order": "none", "dimensions_of_bonding": 3, "is_polar": false, "nearest_neighbours_Å": {"Mg–Pd": 2.68, "Pd–Ga": 2.68, "Sc–Pd": 2.71}, "neighbours": {"Sc": "8 Pd (2 at 2.71 and 6 at 2.73 Å) and 6 Ga at 3.14 Å", "Mg": "8 Pd (2 at 2.68 and 6 at 2.72 Å) and 6 Ga at 3.13 Å", "Pd1": "4 Ga (1 at 2.68 and 3 at 2.72 Å), 1 Sc at 2.71 Å, 3 Mg at 2.72 Å and 6 Pd at 3.13 Å", "Pd2": "1 Mg at 2.68 Å, 4 Ga (3 at 2.72 and 1 at 2.73 Å), 3 Sc at 2.73 Å and 6 Pd (3 at 3.13 and 3 at 3.16 Å)", "Ga": "8 Pd (1 at 2.68, 6 at 2.72 and 1 at 2.73 Å), 3 Mg at 3.13 Å and 3 Sc at 3.14 Å"}, "lowest_mixture_of_other_formulas": [{"formula": "ScPd3Ga2", "space_group": "P6_3/mmc", "share_of_atoms": 0.5, "formation_energy_eV_per_atom": -0.824, "structure_is_by_analogy": true}, {"formula": "Mg3Pd4Ga", "space_group": "I4/mmm", "share_of_atoms": 0.333, "formation_energy_eV_per_atom": -0.717, "structure_is_from": "Alexandria"}, {"formula": "ScPd2Ga", "space_group": "Fm-3m", "share_of_atoms": 0.167, "formation_energy_eV_per_atom": -0.882, "structure_is_from": "the Materials Project"}], "energy_above_that_mixture_meV_per_atom": 7}, "structure": {"cell": {"a": 4.448, "c": 21.598}, "sites": [["Sc", "3a", 0, 0, 0], ["Mg", "3b", 0, 0, 0.5], ["Pd", "6c", 0, 0, 0.1253], ["Pd", "6c", 0, 0, 0.3759], ["Ga", "6c", 0, 0, 0.2495]], "relaxed_in": "r²SCAN", "before_relaxation": {"source": "a calculated one from the Alexandria database", "space_group": "R-3m", "cell": {"a": 4.493, "c": 21.731}, "sites": [["Sc", "3a", 0, 0, 0], ["Mg", "3b", 0, 0, 0.5], ["Pd", "6c", 0, 0, 0.1258], ["Pd", "6c", 0, 0, 0.3753], ["Ga", "6c", 0, 0, 0.2502]]}}, "notes_on_the_results": {"notes": ["No lower state came from starting with parallel spins."]}, "run_times": {"relaxation_and_ground_state": ["The learned potential PET-MAD, first guess at the structure, which DFT may not use (8 atoms): 11 s on 4 vCPUs (Intel Xeon).", "r²SCAN single point, 5 runs (8 atoms): from 7 s (256 k-points, light settings) to 15 s (864 k-points) on 4 vCPUs (AMD EPYC), summing to 53 s.", "r²SCAN relaxation (8 atoms, 338 k-points, 6 steps): 22 s on 4 vCPUs (AMD EPYC).", "r²SCAN relaxation (8 atoms, 864 k-points, 4 steps): 11 s on 16 vCPUs (AMD EPYC).", "r²SCAN single point with band energies (8 atoms, 392 k-points, bands at 180 k-points): 23 s on 4 vCPUs (AMD EPYC).", "Together these used 10 vCPU-minutes."]}}